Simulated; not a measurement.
{"formula": "Sr3W2O9", "space_group": "C2/c", "property": "point defect", "of": {"defect": "C on O's site", "site": ["O", "8f", 0.2441, 0.4295, 0.2614]}, "method": {"name": "HSE06 supercell at one k-point, with the atoms held where r²SCAN left them after a search in PBEsol, and corrected for its size", "program": "VASP 6.6.1, with our DFT code for the band gap and the permittivities, and pydefect 0.10.1 for the correction", "known_error": "Only two deep acceptors' levels were checked, which were 0.06 and 0.13 eV deeper than measured."}, "notes": ["In such a compound of W, HSE06's gap may be too wide as well as too narrow, and the levels' depths err with it.", "The remaining notes are on the crystal's structure and ground state.", "The measured crystal that matches it was made under high pressure, and may be only metastable at normal pressure.", "In a wide-gap oxide of Ti, V, Nb, Ta, Mo or W, the gap in r²SCAN is typically 0 to 15% below the measured edge of absorption, by our tests."], "caution": "Some of these results are doubtful; see the notes after them.", "values": {"host_band_gap_eV": 4.3, "stable_charges": null, "transition_levels": [{"charges": "+4/+2", "above_valence_band_eV": 2.74, "below_conduction_band_eV": 1.56}, {"charges": "+2/+1", "above_valence_band_eV": 2.85, "below_conduction_band_eV": 1.45}, {"charges": "+1/-2", "above_valence_band_eV": null, "below_conduction_band_eV": null}]}, "structure": {"cell": {"a": 9.666, "b": 5.585, "c": 13.778, "beta": 103.15}, "sites": [["Sr", "4e", 0, 0.2405, 0.25], ["Sr", "8f", 0.1036, 0.2517, 0.5629], ["W", "8f", 0.1988, 0.259, 0.844], ["O", "4e", 0, 0.7472, 0.25], ["O", "8f", 0.1163, 0.2061, 0.0906], ["O", "8f", 0.1202, 0.4829, 0.9124], ["O", "8f", 0.158, 0.0075, 0.4061], ["O", "8f", 0.2441, 0.4295, 0.2614]], "relaxed_in": "r²SCAN", "starting_structure": "a measured one from the Crystallography Open Database"}, "ground_state": {"method": "r²SCAN", "program": "our DFT code", "energy_above_hull_meV_per_atom": 17, "magnetic_order": "none"}, "notes_on_the_results": {"notes": ["Charges from +4 to −2 were calculated, in a supercell of 84 atoms whose images lie 9.7 Å apart. There, at one mean-value k-point, away from Γ, VASP relaxed 22 defect structures with PBEsol, and then, with r²SCAN, the best at each charge that the defect held. A relaxation stops, often at its first step in the second functional, once it is predicted to gain under 4 meV more in the first or 8 meV in the second, and that gain is counted. One that runs out of steps may have up to 50 meV left. The size correction (after Kumagai and Oba) uses a static permittivity of 20 to 72 by axis. Of three sites it is on the one that is lowest at a charge of −2, by 0.38 and 0.40 eV in PBEsol. Its other charges were started only there, and on another site its levels may differ. Of the five sites that O has, only three were calculated.", "VASP then ran HSE06 on seven of the defect's structures and on the perfect cell, with the atoms held. Those are the states that were stable in r²SCAN or might become so, and the hybrid hasn't tested any other charge. The valence-band top is the perfect cell's highest level, moved by r²SCAN's step from its k-point to the true top, and the gap of 4.3 eV is HSE06's by our DFT code. These values leave out spin–orbit coupling, which narrows the ground state's gap by 0.07 eV.", "The study in r²SCAN has these doubts. The closed shell at a charge of 0 came out unstable beside a stable open one, from whose structure it wasn't started. So a lower form or spin of it may have been missed, and its energy and levels aren't settled. That charge may be the lowest in mid-gap, so the energy there isn't settled. The hybrid ran only on its structures, so a level beside a charge of 0 isn't settled here either.", "As the Fermi level rises through the gap, the defect's charge seems to go from +4 to +2, then +1, then −2. (+4/+2) lies 2.74 eV above the valence-band top and 1.56 eV below the conduction-band bottom. It takes more than one electron at once (negative U), and there the charge +3 lies 0.54 eV higher. (+2/+1) lies 2.85 eV above the valence-band top and 1.45 eV below the conduction-band bottom. (+1/−2) isn't settled, and came out 3.03 eV above the valence-band top and 1.26 eV below the conduction-band bottom. It takes more than one electron at once (negative U), and there the charge 0 lies 0.08 eV higher and −1 lies 0.31 eV higher.", "Counting from the valence-band top, the study from r²SCAN's energies, in the same gap, has (+4/+2) at 2.57 eV; (+2/+1) at 2.73 eV; (+1/−2) at 2.96 eV. Not all of that study's levels are settled.", "At a charge of −2, it has 2 W at 1.96 Å and 2 Sr at 2.67 to 2.87 Å, where O had 2 W at 1.97 to 2.18 Å and 2 Sr at 2.56 to 2.73 Å. At a charge of +1, with one unpaired electron and 47% of the atoms' spin on one C, it has 1 O at 1.37 Å and 2 W at 2.08 to 2.20 Å, where O had 2 W at 1.97 to 2.18 Å and 2 Sr at 2.56 to 2.73 Å (of which 2 Sr are now 2.98 Å away), and lies 0.4 Å off the site, and one O atom has moved 1.0 Å towards the defect's site. At a charge of +2, it has 1 O at 1.27 Å and 2 W at 2.13 to 2.27 Å, where O had 2 W at 1.97 to 2.18 Å and 2 Sr at 2.56 to 2.73 Å (of which 2 Sr are now 2.97 to 3.09 Å away), and lies 0.4 Å off the site, and one O atom has moved 1.2 Å towards the defect's site. At a charge of +4, it has 2 O at 1.28 Å, 1 W at 2.04 Å and 1 Sr at 2.88 Å, where O had 2 W at 1.97 to 2.18 Å and 2 Sr at 2.56 to 2.73 Å (of which 1 Sr is now 3.74 Å away and 1 W is now 3.45 Å away), and lies 1.4 Å off the site, and one O atom has moved 1.8 Å towards the defect's site.", "At a charge of +4, HSE06 leaves a force of 1.3 eV/Å, net of any in the perfect cell, on an atom, so that state might gain up to some tenths of an eV by relaxing.", "No charge more positive than +4 was calculated, though it may reach one, so a level may be missing. Only the nearest neighbours are listed, so longer bonds may be left out."]}, "run_times": {"this_property": ["Our DFT code, r²SCAN single point (28 atoms, 30 k-points): 15 s on 4 vCPUs (Intel Xeon 6975P-C).", "Our DFT code, HSE06 single point with band energies (28 atoms, 15 k-points, bands at 5 k-points): 2.0 min on 16 vCPUs (AMD EPYC).", "Our DFT code, r²SCAN single point with band energies (28 atoms, 54 k-points, bands at 4 k-points): 16 s on 4 vCPUs (AMD EPYC 9R45).", "Our DFT code, r²SCAN DFPT Γ-point phonons, permittivity and Born charges with their ground state (28 atoms, 30 k-points, further k-points of its own for the field's response): 6 s on one H100 GPU.", "Our DFT code, r²SCAN DFPT Γ-point phonons with their ground state (28 atoms, 120 k-points): 3.7 min on 16 vCPUs (Intel Xeon).", "pydefect, finite-size charge corrections, 31 runs: 2 to 4 s each on 4 vCPUs, summing to 91 s.", "Its runs, timed or not, include those on the perfect crystal, and the semilocal search for the defect's structures."]}}